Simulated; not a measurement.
{"formula": "Sc2MgPd9", "space_group": "P4/mmm", "property": "electric field gradients and quadrupole couplings", "method": {"name": "r²SCAN", "program": "our DFT code", "known_error": "In our tests on 74 crystals, 83 quadrupole couplings of various elements lay typically 10% from the measured ones, and within 25% four times in five, though small ones can be far off."}, "notes": ["The gradients are for atoms at rest. Vzz is the tensor's principal value of largest size. A coupling is the size of eQVzz/h, for the isotope's tabulated quadrupole moment Q (Stone, IAEA, INDC(NDS)-0833, 2021). A site's number counts its element's sites in the structure's order."], "caution": "Some of these results are doubtful; see the notes after them.", "values": {"sites": {"Sc": {"Vzz_1e21_V_per_m2": -0.08, "asymmetry": 0.0, "Vzz_axis": "along c", "isotope": "45Sc", "quadrupole_coupling_size_MHz": 0.446, "highest_NQR_line_MHz": 0.096}, "Mg": {"Vzz_1e21_V_per_m2": 0.12, "asymmetry": 0.0, "isotope": "25Mg", "quadrupole_coupling_size_MHz": 0.556, "highest_NQR_line_MHz": 0.167}, "Pd1": {"Vzz_1e21_V_per_m2": -3.28, "asymmetry": 0.0, "isotope": "105Pd", "quadrupole_coupling_size_MHz": 52.4, "highest_NQR_line_MHz": 15.7}, "Pd2": {"Vzz_1e21_V_per_m2": -7.72, "asymmetry": 0.3, "isotope": "105Pd", "quadrupole_coupling_size_MHz": 123, "highest_NQR_line_MHz": 36.3}, "Pd3": {"Vzz_1e21_V_per_m2": -8.5, "asymmetry": 0.0, "isotope": "105Pd", "quadrupole_coupling_size_MHz": 136, "highest_NQR_line_MHz": 40.7}, "Pd4": {"Vzz_1e21_V_per_m2": -5.61, "asymmetry": 0.35, "isotope": "105Pd", "quadrupole_coupling_size_MHz": 89.6, "highest_NQR_line_MHz": 26.3}}}, "structure": {"cell": {"a": 3.959, "c": 11.894}, "sites": [["Sc", "2g", 0, 0, 0.3304], ["Mg", "1a", 0, 0, 0], ["Pd", "1c", 0.5, 0.5, 0], ["Pd", "2e", 0, 0.5, 0.5], ["Pd", "2h", 0.5, 0.5, 0.3336], ["Pd", "4i", 0, 0.5, 0.1656]], "relaxed_in": "r²SCAN", "starting_structure": "a calculated one from the Alexandria database"}, "ground_state": {"method": "r²SCAN", "program": "our DFT code", "energy_above_hull_meV_per_atom": 4, "magnetic_order": "none"}, "notes_on_the_results": {"notes": ["At Sc, a coarser mesh of k-points changes the gradient by 14%.", "The gradient at Pd1, Pd2, Pd3 and Pd4 is what is left of large parts that cancel. In our repeats of gradients over 0.3 × 10²¹ V/m² that passed our other checks, our DFT code's and VASP's sizes differed by over a quarter at 3 of 36 sites of Pd and 12 of 55 of Pt.", "At Mg, Pd1, Pd2, Pd3 and Pd4, a coarser mesh of k-points may change the gradient by up to a quarter, or by 0.04 × 10²¹ V/m² where it is small."]}, "run_times": {"this_property": ["Our DFT code, r²SCAN single point with electric field gradients (12 atoms, 1,014 k-points): 16 s on 16 vCPUs (AMD EPYC).", "Our DFT code, r²SCAN single point with electric field gradients (12 atoms, 486 k-points): 28 s on 4 vCPUs (AMD EPYC).", "Together these used 6.1 vCPU-minutes."]}}